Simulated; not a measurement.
{"formula": "KAgMgF4", "space_group": "I4mm", "property": "band gap", "method": {"name": "HSE06, without phonons or spin–orbit coupling, but for the values that name the coupling", "program": "dft"}, "notes": ["Coordinates of k are in the reciprocal axes of the conventional cell."], "values": {"band_gap_eV": 4.65, "gap_type": "indirect", "valence_top_at": "zone-boundary point k = (0.5, 0, 0.5)", "conduction_bottom_at": "Γ", "least_direct_gap_eV": 5.21, "least_direct_gap_at": "Γ", "band_gap_with_spin_orbit_eV": 4.57}, "structure": {"cell": {"a": 3.905, "c": 12.703}, "sites": [["K", "2a", 0, 0, 0], ["Ag", "2a", 0, 0, 0.3003], ["Mg", "2a", 0, 0, 0.6513], ["F", "2a", 0, 0, 0.4904], ["F", "2a", 0, 0, 0.8052], ["F", "4b", 0, 0.5, 0.151]], "relaxed_in": "r²SCAN", "starting_structure": "a calculated one from the Alexandria database"}, "ground_state": {"method": "r²SCAN", "program": "dft", "energy_above_hull_meV_per_atom": 58, "band_gap_eV": 3.14, "magnetic_order": "none"}, "notes_on_the_results": {"notes": ["The gap with spin–orbit coupling is HSE06's, less the 0.08 eV that the coupling takes from the gap in r²SCAN on this structure."], "on_the_method": {"known_error": "In our tests on ten ionic halides to which it gave 4 to 6 eV, HSE06 was 1.1 to 2.6 eV narrower than the measured band gap."}}, "run_times": {"this_property": ["HSE06 single point with band energies (7 atoms, 75 k-points, bands at 5 k-points): 5 s on 16 vCPUs (AMD EPYC).", "r²SCAN+SOC single point with band energies (7 atoms, 100 k-points, with a search for the band edges over many further k-points): 13 s on 16 vCPUs (Intel Xeon).", "Together these used 4.8 vCPU-minutes.", "Of these, the runs added for a study of the band edges with spin–orbit coupling (methods run: r²SCAN+SOC) used 3.5 vCPU-minutes.", "A calculation may also rest on runs that weren't added for it."]}}